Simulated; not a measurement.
{"formula": "Sr2Ag5Ga5", "space_group": "Pmmm", "property": "Bader charges", "method": {"name": "r²SCAN, with Bader's analysis of the density", "program": "our DFT code", "known_error": "In our tests on over 100 crystals, our DFT code's and VASP's mean charges of an element differed by 0.01 e in the median, and by about 0.3 e at most, in perchlorates, where our DFT code's match a calculation with all the electrons."}, "notes": ["Sites are numbered by element in the order of the structure's list, and are given only where an element's atoms differ by 0.05 e or more.", "A Bader charge is not an oxidation state: in a salt it's usually smaller, and in an alloy it also counts how the atoms share the space.", "Our own script averages the atoms' charges, and gives any maximum of the density on a bond between two like atoms of a non-metal or metalloid to those atoms.", "Electrons between the atoms, as in an electride, count as an atom's unless the density has a maximum there."], "values": {"mean_charges_e": {"Sr": 1.38, "Ag": -0.42, "Ga": -0.13}, "charges_of_unlike_sites_e": {"Ga1": -0.2, "Ga2": -0.12}, "mean_basin_volumes_Å3": {"Sr": 19.1, "Ag": 20.9, "Ga": 20.1}}, "structure": {"cell": {"a": 4.477, "b": 5.525, "c": 9.847}, "sites": [["Sr", "1a", 0, 0, 0], ["Sr", "1g", 0, 0.5, 0.5], ["Ag", "1d", 0.5, 0, 0.5], ["Ag", "2q", 0, 0, 0.3206], ["Ag", "2r", 0, 0.5, 0.1656], ["Ga", "1f", 0.5, 0.5, 0], ["Ga", "4v", 0.5, 0.2522, 0.2527]], "relaxed_in": "r²SCAN", "starting_structure": "a calculated one from the Alexandria database"}, "ground_state": {"method": "r²SCAN", "program": "our DFT code", "energy_above_hull_meV_per_atom": 51, "magnetic_order": "none"}, "run_times": {"this_property": ["Our DFT code, r²SCAN single point with Bader charges (12 atoms, 360 k-points): 1.9 min on 4 vCPUs (Intel Xeon)."]}}